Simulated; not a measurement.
{"material": "amorphous Si₂N₂O", "defect": "Fe in place of Si", "method": "These results are calculated by density functional theory, in the hybrid HSE06 unless a key names another functional. The film is modelled by 6 periodic cells, with no surface, which were chosen from 32 for a low energy, a wide gap and few dangling bonds. First the learned potential PET-MAD-S 1.6 quenched 1 from the melt at about 60 K/ps, with springs to keep hot anions from pairing; learned NEP potentials quenched 5 from the melt at about 4 K/ps and a chosen density, with springs against gas molecules, and the learned PET-MAD-S 1.6 annealed those. r²SCAN then aged each by keeping whichever of over 100 local disturbances lowered it, and r²SCAN+rVV10 relaxed it to zero stress. Plain r²SCAN then relaxed its atoms once more. Each site is a random Si atom of a cell. The film only relaxes about the defect, and isn't melted or annealed with it, so an impurity that was there during growth may be bonded otherwise. Our plane-wave PAW DFT code relaxed each charge at fixed volume and spin, first in r²SCAN (500 eV) from distorted starts and from the neighbouring charges' structures, and then in HSE06 (450 eV) from the best of those, at the k-point (¼, ¼, ¼), with Γ too for the band edges. Spin–orbit coupling and zero-point motion are left out. Charged cells have Kumagai and Oba's correction, and vertical levels that of Gake et al., both in our own code, with the film's dielectric constants from perturbation theory in r²SCAN, at Γ in one to three of its cells.", "known_error": "In our tests, mostly on vacancies, H and main-group guests in oxides and nitrides, a site's thermodynamic level in HSE06 moved by 0.05 eV in VASP at the same structures (root mean square), by 0.2 in a cell four times as large, and by 0.2 with 60% more starts, which moved a mean of six sites by 0.1. Most hardly moved, and a few by 1 eV or more. Those starts moved HSE06's vertical levels by 0.4 eV, and formation energies in both HSE06 and r²SCAN by 0.2, apart from two sites in Si₃N₄. Where we compared them, HSE06's gaps of such cells lay from about 1.5 eV under measured ones (SiO₂ and AlN) to about 1 over (Nb₂O₅), so whether a level near an edge is in a real film's gap isn't settled.", "check_against_measurements": "We found no measured level of an identified defect in an amorphous nitride. In HSE06, eleven vertical levels in amorphous oxides were 0.9 eV from measured absorption, photoemission and detrapping energies (root mean square), which misses our bar of 0.6, though an absorption also has the attraction that these leave out. The error in a change was 1.2 eV, against 2.1 for predicting none. HSE06's thermodynamic levels in two silicate glasses failed against redox potentials in melts: under 80% of pairs were in order, and changes were worse than predicting none. A melt compensates each charge and these cells don't, and the errors follow the defect's charge, by about 1 eV for each unit.", "definitions": "A level is the Fermi level at which two relaxed charges are equal in energy, whatever barrier lies between them. A vertical level keeps the atoms of its first charge, and has no attraction between electron and hole. Each method's edges are its own highest filled and lowest empty levels of the same cell with nothing added. They can be tail states, and they and the film's own traps can lie on the miscoordinated atoms that a fast quench leaves. U is the level at which a charge gains an electron less that at which it loses one. It is given only at sites where every carrier is on or beside the defect, and the spin on the Fe changes in both steps with no bond between anions made or broken, so its mean needn't be the difference of the mean levels. A carrier counts as spread if under about half of it lies in a sphere of 15 atoms' volume. So small a cell can't hold a shallow, hydrogen-like state. A state with no unpaired electron is spin-restricted. Each method has its own state of each charge, which is the lowest that it found, except that one with a spread carrier has to be 0.7 eV lower to count, and one with a carrier trapped elsewhere 0.5 eV. Charges that weren't tried can be lower, as the film itself can trap further carriers. A bond is any contact within 0.45 Å of the covalent radii's sum that no third atom bridges at over 80°. Formation energies have the Fermi level at the method's own valence edge, and exchange atoms with bcc Fe and Si. They leave out what the glass itself gained, where undoing the defect shows a gain. If the Fe held all the change, its formal valence would be the charge plus 4. An atom's spin or share is that in its Voronoi cell.", "charges_tried": ["+1", "0", "−1", "−2"], "charges_left_out_as_too_large_for_the_cell": ["−3"], "site": "4 of 6", "place_angstrom": [1.27, 9.93, 10.63], "bonds_of_the_Si_that_was_there_in_r2scan": "O at 1.67, N at 1.69, N at 1.71, N at 1.74 Å", "the_host_cells_atoms_by_number_of_bonds_in_r2scan": {"N": {"2": 1, "3": 42, "4": 1}, "O": {"2": 21, "3": 1}, "Si": {"4": 43, "5": 1}}, "structure_before_relaxing_made_from_the_r2scan_host": {"lattice_angstrom": [[10.914, -0.054, 0.13], [-0.053, 10.966, 0.241], [0.13, 0.241, 10.804]], "positions_angstrom": {"N1": [7.07, 7.89, 7.65], "N2": [8.35, 8.56, 3.06], "N3": [9.15, 5.31, 3.82], "N4": [4.66, 2.95, 1.29], "N5": [0.16, 7.31, 9.92], "N6": [0.18, 7.77, 3.77], "N7": [9.4, 1.36, 2.13], "N8": [4.72, 7.59, 9.45], "N9": [7.15, 4.11, 5.3], "N10": [1.96, 6.48, 0.44], "N11": [10.13, 6.5, 1.86], "N12": [2.48, 6.41, 8.42], "N13": [0.32, 10.53, 9.38], "N14": [7.04, 9.57, 5.29], "N15": [10.69, 0.41, 7.08], "N16": [4.58, 2.88, 9.33], "N17": [0.65, 8.8, 1.21], "N18": [1.11, 5.06, 3.79], "N19": [4.57, 0.67, 7.57], "N20": [6.7, 1.43, 5.86], "N21": [6.26, 9.37, 9.93], "N22": [10.74, 10.15, 3.73], "N23": [9.74, 8.45, 8.15], "N24": [2.72, 9.41, 2.91], "N25": [6.81, 4.29, 10.28], "N26": [9.08, 0.67, 4.9], "N27": [0.22, 2.04, 4.36], "N28": [8.83, 8.58, 10.92], "N29": [4.14, 2.86, 6.56], "N30": [2.09, 1.67, 8.58], "N31": [4.63, 4.91, 4.65], "N32": [6.81, 4.12, 2.55], "N33": [9.22, 5.74, 6.67], "N34": [9.28, 2.9, 6.58], "N35": [4.42, 7.42, 1.33], "N36": [1.86, 0.17, 0.3], "N37": [9.03, 4.03, 0.93], "N38": [4.16, 11.0, 5.42], "N39": [3.83, 0.69, 2.48], "N40": [4.1, 5.25, 10.42], "N41": [7.07, 0.14, 3.15], "N42": [5.15, 9.08, 3.41], "N43": [2.75, 3.19, 3.56], "N44": [4.99, 5.14, 7.8], "O45": [4.12, 9.87, 0.55], "O46": [9.26, 8.27, 5.68], "O47": [2.71, 5.19, 6.16], "O48": [7.08, 1.91, 0.96], "O49": [8.5, 10.62, 9.13], "O50": [2.2, 10.32, 7.25], "O51": [0.53, 4.55, 7.42], "O52": [0.39, 3.21, 2.02], "O53": [0.66, 7.03, 6.59], "O54": [3.16, 6.91, 3.8], "O55": [2.4, 3.08, 10.89], "O56": [7.64, 10.5, 0.95], "O57": [7.62, 6.35, 1.67], "O58": [9.33, 3.99, 8.99], "O59": [6.92, 3.19, 7.84], "O60": [5.27, 2.46, 3.88], "O61": [7.24, 6.82, 5.12], "O62": [8.61, 6.26, 9.69], "O63": [4.64, 9.01, 7.33], "O64": [10.91, 2.27, 10.65], "O65": [2.31, 8.95, 9.78], "O66": [3.49, 5.1, 2.18], "Si67": [10.14, 1.57, 5.9], "Si68": [4.92, 8.69, 10.79], "Si69": [10.18, 0.81, 3.57], "Si70": [3.12, 10.66, 1.51], "Si71": [9.83, 4.28, 7.47], "Si72": [10.1, 2.67, 1.21], "Si73": [4.06, 10.4, 3.85], "Si74": [8.49, 4.71, 10.17], "Si75": [4.24, 4.56, 6.29], "Si76": [7.34, 8.14, 6.09], "Si77": [5.95, 3.99, 4.05], "Si78": [0.45, 7.12, 0.78], "Si79": [3.76, 2.05, 8.1], "Si80": [3.02, 5.13, 3.75], "Si81": [7.46, 0.29, 4.84], "Si82": [9.49, 7.61, 9.65], "Si83": [1.08, 3.31, 3.5], "Si84": [4.96, 1.43, 6.0], "Si85": [6.85, 9.4, 3.58], "Si86": [3.91, 3.59, 10.72], "Si87": [3.82, 10.33, 7.02], "Si88": [7.53, 2.85, 6.39], "Si89": [4.01, 2.37, 2.79], "Si90": [1.83, 7.37, 9.63], "Si91": [4.12, 6.09, 8.93], "Si92": [8.19, 5.49, 5.26], "Si93": [9.91, 10.19, 8.44], "Si94": [7.82, 0.76, 1.75], "Si95": [9.74, 8.76, 4.12], "Si96": [0.96, 9.08, 2.88], "Si97": [5.79, 8.5, 8.45], "Si98": [8.3, 4.97, 2.28], "Si99": [8.69, 7.56, 1.66], "Si100": [5.88, 3.93, 8.82], "Si101": [3.5, 6.02, 0.91], "Si102": [1.57, 5.78, 7.13], "Si103": [6.31, 3.32, 1.07], "Si104": [1.55, 1.88, 10.25], "Si105": [3.93, 7.98, 2.88], "Si106": [10.0, 7.32, 6.88], "Si107": [7.79, 9.88, 10.4], "Si108": [1.26, 0.34, 7.84], "Si109": [10.73, 6.05, 3.49], "Fe110": [1.27, 9.93, 10.63]}}, "gap_in_hse06_ev": 4.78, "gap_in_r2scan_ev": 3.81, "levels": [{"charges": "+1/0", "above_valence_edge_in_hse06_ev": 0.34, "below_conduction_edge_in_hse06_ev": 4.43, "above_valence_edge_in_r2scan_ev": -0.15, "notes_on_hse06": ["Here a carrier lies mainly on the film's atoms beyond the defect's first neighbours at charge +1, in a trap that the film has anyway or that the defect made."]}, {"charges": "0/−1", "above_valence_edge_in_hse06_ev": 1.06, "below_conduction_edge_in_hse06_ev": 3.72, "above_valence_edge_in_r2scan_ev": 0.95}, {"charges": "−1/−2", "above_valence_edge_in_hse06_ev": 3.1, "below_conduction_edge_in_hse06_ev": 1.67, "above_valence_edge_in_r2scan_ev": 2.71}], "vertical_levels": [{"from_charge": "0", "to_charge": "−1", "above_valence_edge_in_hse06_ev": 2.3, "below_conduction_edge_in_hse06_ev": 2.48}, {"from_charge": "−1", "to_charge": "−2", "above_valence_edge_in_hse06_ev": 3.88, "below_conduction_edge_in_hse06_ev": 0.9}, {"from_charge": "−2", "to_charge": "−1", "above_valence_edge_in_hse06_ev": 2.35, "below_conduction_edge_in_hse06_ev": 2.43}], "u_by_charge_in_hse06_ev": {"−1": 2.04}, "states_in_hse06": [{"charge": "+1", "unpaired_electrons": 3, "carriers": "some trapped elsewhere in the film", "lowest_of_the_charges_tried_at_fermi_levels": "below 0.34 eV", "formation_energy_in_r2scan_ev": 4.59, "correction_included_in_hse06_ev": 0.36, "bonds_of_the_added_Fe": "N at 1.76, N at 1.80, N at 1.86, N at 2.14, O at 2.18 Å", "atoms_with_most_spin": [{"atom": "Fe110", "spin": 3.33}, {"atom": "N8", "spin": -0.73, "from_the_added_atom_angstrom": 4.6, "bonds": "Si at 1.73, Si at 1.75, Si at 1.91 Å"}, {"atom": "N13", "spin": 0.19, "from_the_added_atom_angstrom": 1.8, "bonds": "Si at 1.72, Si at 1.73, Fe at 1.76 Å"}, {"atom": "N17", "spin": 0.13, "from_the_added_atom_angstrom": 1.8, "bonds": "Si at 1.69, Si at 1.69, Fe at 1.80 Å"}], "other_minima": [{"uncorrected_energy_over_this_in_hse06_ev": 0.02, "unpaired_electrons": 5}, {"uncorrected_energy_over_this_in_hse06_ev": 0.06, "unpaired_electrons": 3}, {"uncorrected_energy_over_this_in_hse06_ev": 0.21, "unpaired_electrons": 3}], "unpaired_electrons_tried_in_either_method": [1, 3, 5], "starts": {"HSE06": 7, "r²SCAN": 18}, "largest_force_ev_per_angstrom": 0.018, "relaxed_positions_of_atoms_that_moved_over_0.15_angstrom": {"N5": [0.37, 7.93, 10.06], "N10": [1.89, 6.3, 0.4], "N17": [0.9, 8.72, 1.49], "N21": [6.07, 9.35, 9.91], "N24": [2.74, 9.45, 3.08], "N35": [4.22, 7.51, 1.23], "N36": [1.69, 0.18, 0.43], "O45": [4.09, 10.05, 0.66], "O62": [9.07, 6.23, 9.76], "O65": [2.82, 8.85, 9.93], "Si68": [4.5, 8.85, 10.68], "Si70": [2.99, 10.7, 1.62], "Si78": [0.55, 7.17, 0.9], "Si82": [9.61, 7.74, 9.71], "Si90": [1.98, 7.42, 9.7], "Si91": [4.09, 5.95, 8.88], "Si96": [1.02, 9.05, 3.15], "Fe110": [1.06, 9.85, 10.73]}}, {"charge": "0", "unpaired_electrons": 4, "carriers": "on or beside the defect", "lowest_of_the_charges_tried_at_fermi_levels": "above 0.34 eV and below 1.06 eV", "formation_energy_in_r2scan_ev": 4.44, "bonds_of_the_added_Fe": "N at 1.77, N at 1.81, N at 1.86, O at 2.10, N at 2.14 Å", "atoms_with_most_spin": [{"atom": "Fe110", "spin": 3.35}, {"atom": "N13", "spin": 0.17, "from_the_added_atom_angstrom": 1.8, "bonds": "Si at 1.72, Si at 1.73, Fe at 1.77 Å"}, {"atom": "O65", "spin": 0.12, "from_the_added_atom_angstrom": 2.1, "bonds": "Si at 1.66, Si at 1.92, Fe at 2.10 Å"}, {"atom": "N17", "spin": 0.12, "from_the_added_atom_angstrom": 1.8, "bonds": "Si at 1.68, Si at 1.69, Fe at 1.81 Å"}], "other_minima": [{"uncorrected_energy_over_this_in_hse06_ev": 0.11, "unpaired_electrons": 4}, {"uncorrected_energy_over_this_in_hse06_ev": 0.61, "unpaired_electrons": 2}], "unpaired_electrons_tried_in_either_method": [0, 2, 4], "starts": {"HSE06": 3, "r²SCAN": 24}, "largest_force_ev_per_angstrom": 0.051, "relaxed_positions_of_atoms_that_moved_over_0.15_angstrom": {"N5": [0.37, 7.92, 10.06], "N10": [1.9, 6.31, 0.41], "N17": [0.88, 8.72, 1.49], "N21": [6.08, 9.44, 9.88], "N24": [2.74, 9.44, 3.08], "N35": [4.24, 7.5, 1.25], "N36": [1.7, 0.17, 0.42], "O45": [4.1, 9.99, 0.66], "O62": [9.07, 6.23, 9.76], "O65": [2.78, 8.87, 9.94], "Si68": [4.56, 8.79, 10.65], "Si78": [0.56, 7.17, 0.9], "Si82": [9.61, 7.74, 9.71], "Si90": [2.0, 7.42, 9.7], "Si96": [1.02, 9.05, 3.14], "Si107": [7.64, 9.88, 10.36], "Fe110": [1.08, 9.82, 10.71]}}, {"charge": "−1", "unpaired_electrons": 5, "carriers": "on or beside the defect", "lowest_of_the_charges_tried_at_fermi_levels": "above 1.06 eV and below 3.10 eV", "formation_energy_in_r2scan_ev": 5.4, "correction_included_in_hse06_ev": 0.19, "bonds_of_the_added_Fe": "N at 1.83, N at 1.87, N at 1.95, O at 2.00 Å", "atoms_with_most_spin": [{"atom": "Fe110", "spin": 4.1}, {"atom": "N13", "spin": 0.2, "from_the_added_atom_angstrom": 1.8, "bonds": "Si at 1.69, Si at 1.70, Fe at 1.83 Å"}, {"atom": "N17", "spin": 0.18, "from_the_added_atom_angstrom": 1.9, "bonds": "Si at 1.67, Si at 1.69, Fe at 1.87 Å"}, {"atom": "N36", "spin": 0.17, "from_the_added_atom_angstrom": 1.9, "bonds": "Si at 1.66, Si at 1.71, Fe at 1.95 Å"}], "unpaired_electrons_tried_in_either_method": [1, 3, 5], "starts": {"HSE06": 1, "r²SCAN": 18}, "largest_force_ev_per_angstrom": 0.018, "relaxed_positions_of_atoms_that_moved_over_0.15_angstrom": {"N5": [0.3, 7.6, 9.98], "N8": [4.84, 7.48, 9.42], "N10": [1.93, 6.32, 0.46], "N17": [0.8, 8.71, 1.44], "N21": [6.09, 9.45, 9.88], "N24": [2.73, 9.46, 3.06], "N35": [4.27, 7.51, 1.26], "N36": [1.84, 0.39, 0.52], "O45": [4.08, 9.99, 0.63], "O55": [2.36, 3.23, 10.79], "O62": [8.85, 6.24, 9.72], "O65": [2.77, 8.8, 9.92], "O66": [3.64, 5.12, 2.21], "Si68": [4.58, 8.78, 10.64], "Si96": [1.0, 9.04, 3.06]}}, {"charge": "−2", "unpaired_electrons": 4, "carriers": "on or beside the defect", "lowest_of_the_charges_tried_at_fermi_levels": "above 3.10 eV", "formation_energy_in_r2scan_ev": 8.11, "correction_included_in_hse06_ev": 0.91, "bonds_of_the_added_Fe": "N at 1.87, N at 1.90, N at 2.05, O at 2.16 Å", "atoms_with_most_spin": [{"atom": "Fe110", "spin": 3.57}], "other_minima": [{"uncorrected_energy_over_this_in_hse06_ev": 0.12, "unpaired_electrons": 4}], "unpaired_electrons_tried_in_either_method": [0, 2, 4], "starts": {"HSE06": 2, "r²SCAN": 16}, "largest_force_ev_per_angstrom": 0.027, "relaxed_positions_of_atoms_that_moved_over_0.15_angstrom": {"N5": [0.3, 7.59, 10.01], "N6": [0.12, 7.71, 3.95], "N8": [4.88, 7.46, 9.43], "N10": [1.93, 6.3, 0.46], "N17": [0.85, 8.64, 1.53], "N21": [6.07, 9.47, 9.88], "N24": [2.74, 9.45, 3.13], "N35": [4.27, 7.52, 1.26], "N36": [1.81, 0.5, 0.61], "O45": [4.09, 10.0, 0.66], "O55": [2.34, 3.28, 10.73], "O62": [8.85, 6.24, 9.73], "O65": [2.83, 8.79, 9.94], "O66": [3.66, 5.11, 2.2], "Si68": [4.53, 8.79, 10.63], "Si70": [3.05, 10.78, 1.59], "Si90": [1.97, 7.38, 9.73], "Si96": [1.02, 9.01, 3.12], "Fe110": [1.23, 9.96, 10.8]}}]}